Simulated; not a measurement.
{"formula": "Ba3BP3O12", "space_group": "Ibca", "property": "lattice thermal conductivity", "of": {"temperature_K": 600}, "method": {"name": "the phonons' Boltzmann equation with three-phonon, four-phonon and isotope scattering, and wave-like tunnelling between branches, on forces from r²SCAN", "program": "The DFT code, phono3py 4.13 and FourPhonon 1.3, with our own scripts for the force constants", "known_error": "In our tests near 300 K, some in PBEsol, crystals that were too anharmonic for this method or had imaginary modes came out at 0.3 to 4 times the measured value."}, "notes": ["An element's sites are numbered in the order in which the structure lists them.", "Wavevectors q are in the reciprocal axes of the conventional cell.", "The remaining notes are on the crystal's structure and ground state.", "The gap in r²SCAN is typically 20 to 30% too narrow, by our tests."], "caution": "Some of these results are doubtful; see the notes after them.", "structure": {"cell": {"a": 7.094, "b": 14.318, "c": 22.33}, "sites": [["Ba", "8d", 0.25, 0.0676, 0], ["Ba", "16f", 0.1496, 0.1133, 0.3238], ["B", "8e", 0, 0.25, 0.0833], ["P", "8d", 0.25, 0.3226, 0], ["P", "16f", 0.1624, 0.1231, 0.1597], ["O", "16f", -0.0014, 0.1645, 0.1177], ["O", "16f", 0.0516, 0.0752, 0.2095], ["O", "16f", 0.0982, 0.1175, 0.4719], ["O", "16f", 0.1714, 0.2502, 0.5463], ["O", "16f", 0.2078, 0.2002, 0.8185], ["O", "16f", 0.2284, 0.0516, 0.878]], "relaxed_in": "r²SCAN", "starting_structure": "a measured one from the Crystallography Open Database"}, "values": {"conductivity_W_per_m_K": null}, "ground_state": {"method": "r²SCAN", "program": "dft", "energy_above_hull_meV_per_atom": 3, "magnetic_order": "none"}, "notes_on_the_results": {"notes": ["The conductivity isn't settled, since at 600 K the calculated widths of its phonons are on average 9.8% of their frequencies, and we trust this perturbation theory only up to 8%. Without four-phonon scattering, whose calculated rates are unsure once they are so high, the mean width would be 5.5%. The fitted force constants give no imaginary phonon.", "The solution itself came to 0.78 W/(m K), as a mean over directions. That and the figures below may be far off, and count as no values. In our tests, crystals that were too anharmonic mostly came out at 0.4 to 0.9 times their measured conductivities, but CuI at 4 times. The force constants were fitted to the forces in 36 randomly displaced supercells, with Born charges found by perturbation theory with r²SCAN.", "By direction, the solution came to 0.90 W/(m K) along a, 0.76 along b and 0.68 along c.", "The heat capacity is 2.39 MJ/(m³ K). In displacements as large as classical thermal motion's, the cubic forces are 18% of the harmonic ones. The strongest bonds set that figure, which says little of a loosely held atom. Over all the modes, most of which carry little heat, the phonons' widths are on average 9.8% of their frequencies, and would be 5.5% without four-phonon scattering. Four-phonon collisions make 32% of the scattering of those that carry the heat.", "Half of the heat is carried by phonons below 50 cm⁻¹, and nine tenths below 598, in a spectrum that reaches 1188 and whose widest gap runs from 679 to 848. Half is carried by free paths of over 1.4 nm, in modes that hold 1.1% of the heat capacity. Half is carried by phonons that are faster than 1.8 km/s, and half by those that live longer than 0.89 ps. These medians follow whichever modes still carry the heat, so more scattering can raise them.", "By frequency, in steps of 100 cm⁻¹ from zero, the shares of the heat are 72, 6, 2, 2, 3, 6, 4, 0, 1 and 1%, with 4% above 1000. By branch, counted from the lowest at each wavevector, the first 6 carry 14, 18, 7, 2, 6 and 5%, and the other 222 together 48%.", "These are the 8 modes with the largest shares of the heat on this mesh of 90 wavevectors, each with its number of equivalent wavevectors, its frequency, speed and lifetime, and their joint share: branch 1 at q = (1/5, 0, 1/3), ×4, 26 cm⁻¹, 2.4 km/s, 6.7 ps, 5.3%; branch 2 at q = (0, 1/3, 0), ×2, 17 cm⁻¹, 2.2 km/s, 12 ps, 4.3%; branch 1 at q = (1/5, 0, 0), ×2, 23 cm⁻¹, 2.4 km/s, 6.9 ps, 3.5%; branch 2 at q = (0, 0, 1/3), ×2, 12 cm⁻¹, 2.2 km/s, 17 ps, 3.1%; branch 5 at q = (0, 1/3, 0), ×2, 45 cm⁻¹, 5.4 km/s, 1.3 ps, 2.8%; branch 2 at q = (0, 1/3, 1/3), ×4, 25 cm⁻¹, 2.6 km/s, 3.4 ps, 2.7%; branch 2 at q = (1/5, 0, 0), ×2, 24 cm⁻¹, 2.7 km/s, 3.9 ps, 2.5%; branch 3 at q = (0, 0, 1/3), ×2, 25 cm⁻¹, 4.9 km/s, 2.6 ps, 2.3%. The modes nearest Γ also stand for the longer waves that the mesh misses, so their shares, and those of the lowest frequencies, depend on the mesh. The four-phonon rates are sampled at random, so the lifetime and share of a mode that is scattered mostly that way can be far off.", "It would be 18% higher without four-phonon scattering, the same with one isotope of each element, and the same by relaxation times, which treat every collision as resisting the flow. Tunnelling between modes gives 71% of it, or 0.56 W/(m K), which is left out of the shares of the heat above. Our own correction for the longest sound waves, which phono3py's mesh samples poorly, gives 4% of the conductivity. In grains of 100 nm, whose walls scatter every phonon, it is 0.77 W/(m K), or 99% as much. That includes 0.56 W/(m K) of tunnelling, which was calculated again with the walls' scattering added to the modes' widths. Of the heat in those grains, tunnelling aside, half is carried below 54 cm⁻¹ and nine tenths below 606, and the lowest three branches carry 36%. With tunnelling, the conductivity within such a grain is 0.88 W/(m K) along a, 0.75 along b and 0.67 along c. Tunnelling isn't calculated again for the mean values without four-phonon scattering and with one isotope of each element, but is held at 0.56 W/(m K).", "By the fitted force constants, the lowest optical mode at Γ is 29 cm⁻¹, with 66% of its kinetic energy on Ba (65% on Ba2) and 26% on O; and the lowest mode of the waves that double the cell, at the zone-boundary point q = (0, 0, 1), is 6 cm⁻¹, with 69% of its kinetic energy on Ba (62% on Ba2) and 22% on O. Under 40 cm⁻¹ the fit can be off by tens of cm⁻¹, and can hide a weak instability. A mode can be low because its atoms are heavy, so these shares needn't show which atom is held most loosely.", "At 600 K its phonons are strongly damped. Heat then also shifts their frequencies, which is left out, and can change the value by a third or more.", "In its harmonic spectrum, by frozen waves, a mode at Γ or on the zone's boundary is too soft, beside the calculation's noise, to be sure of its frequency or that it's real."]}, "run_times": {"this_property": ["Drawing of randomly displaced supercells: 9 s on 4 vCPUs (AMD EPYC).", "r²SCAN single point, 40 runs: from 16 s (228 atoms, 1 k-point) to 97 s (380 atoms, 2 k-points) on 16 vCPUs, summing to 30 min.", "r²SCAN DFPT permittivity and Born charges with their ground state (76 atoms, 12 k-points, further k-points of its own for the field's response): 50 s on 16 vCPUs (AMD EPYC).", "phono3py and FourPhonon, phonon Boltzmann transport with three-phonon scattering and randomly sampled four-phonon processes, after a fit of force constants to given forces (76 atoms, 90 three-phonon q-points): 25 min on 32 vCPUs (Intel Xeon).", "Together these used 22 vCPU-hours."]}}